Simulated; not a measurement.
{"formula": "Er2Ti3Si4", "space_group": "P4_12_12", "property": "electric field gradients and quadrupole couplings", "method": {"name": "r²SCAN", "program": "our DFT code", "known_error": "In our tests on 74 crystals, none a known magnet or with a U, 83 quadrupole couplings lay typically 10% from the measured ones, but small ones can be far off, and in four salts with nearly degenerate d orbitals Fe's Mössbauer splittings were mostly 1.6 to 3 times too large."}, "notes": ["The gradients are for atoms at rest. Vzz is the tensor's principal value of largest size. A coupling is the size of eQVzz/h, for the isotope's tabulated quadrupole moment Q (Stone, IAEA, INDC(NDS)-0833, 2021). A site's number counts its element's sites in the structure's order.", "The gradients are those of the magnetic state, whose order, uneven filling of the orbitals or slight distortion can give a site a gradient or an asymmetry that the structure's symmetry forbids. Where it makes a site's atoms differ, the largest is given. An NQR line leaves out the hyperfine field of that order, which would split it.", "In our tests on five metals of lanthanides with 4f in the core, each relaxed in both codes, our DFT code's and VASP's gradients at atoms other than the lanthanide and Pt differed by up to a quarter, and small ones and their asymmetries by more.", "Any hyperfine field from the 4f moments of Er is left out.", "The remaining notes are on the crystal's structure and ground state.", "Er is calculated as trivalent, with its 4f electrons held in the core, so their moment and levels are left out. Its PAW file is pslibrary's, regenerated with an added f projector that was set by agreement with VASP."], "caution": "Some of these results are doubtful; see the notes after them.", "values": {"sites": {"Er": {"Vzz_1e21_V_per_m2": null}, "Ti1": {"Vzz_1e21_V_per_m2": 2.27, "asymmetry": 0.24, "Vzz_axis": "at 88° to its shortest bond (to Si)", "isotope": "49Ti", "quadrupole_coupling_size_MHz": 13.6, "highest_NQR_line_MHz": 2.89}, "Ti2": {"Vzz_1e21_V_per_m2": 1.38, "asymmetry": 0.77, "Vzz_axis": "at 37° to its shortest bond (to Si)", "isotope": "49Ti", "quadrupole_coupling_size_MHz": 8.25, "highest_NQR_line_MHz": 1.66}, "Si1": {"Vzz_1e21_V_per_m2": 2.52, "asymmetry": 0.33}, "Si2": {"Vzz_1e21_V_per_m2": 1.81, "asymmetry": 0.95}}}, "structure": {"cell": {"a": 7.01, "c": 12.856}, "sites": [["Er", "8b", 0.0005, 0.3408, 0.0337], ["Ti", "4a", 0.672, 0.672, 0], ["Ti", "8b", -0.0077, 0.8478, 0.1243], ["Si", "8b", 0.0473, 0.7087, 0.9358], ["Si", "8b", 0.1311, 0.2044, 0.8171]], "relaxed_in": "r²SCAN", "starting_structure": "a measured one from the Crystallography Open Database"}, "ground_state": {"method": "r²SCAN", "program": "our DFT code", "energy_above_hull_meV_per_atom": 0, "magnetic_order_without_4f_moments": "ferromagnetic"}, "notes_on_the_results": {"notes": ["In 10²¹ V/m², Vzz comes out as +7.2 (asymmetry 0.59) at Er. That isn't given as a value, since the 4f electrons are frozen as a round shell, which leaves out their own gradient.", "At Si1 and Si2, a coarser mesh of k-points may change the gradient by up to a quarter, or by 0.04 × 10²¹ V/m² where it is small.", "Where the asymmetry is near 1, Vzz's sign and axis say little.", "The remaining notes are on the crystal's structure and ground state.", "DFT often gives a metal weak moments, outside its 4f shells, that the real one lacks, so this one's may not be real. In the real crystal, ordered 4f spins can induce such weak moments, and set their order."]}, "run_times": {"this_property": ["Our DFT code, r²SCAN single point with electric field gradients, 2 runs (36 atoms, spin-polarised): 98 s (100 k-points) and 2.5 min (192 k-points) on 16 vCPUs (AMD EPYC)."]}}